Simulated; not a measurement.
{"formula": "CaTi4(PO4)6", "space_group": "R-3", "property": "Seebeck coefficient against doping and temperature", "of": {"carriers": "holes"}, "method": {"name": "Boltzmann equation at a constant relaxation time, on HSE06's bands with spin–orbit coupling, as our own script fitted them to its levels and r²SCAN's", "program": "The DFT code and BoltzTraP2 26.3.1", "known_error": "In our only tests with gaps over 1 eV in r²SCAN, on three oxides and TiCoSb, whose gaps reach 2.2 eV, it fell short of all 14 measured coefficients, typically by a third."}, "notes": ["BoltzTraP2 interpolated the bands from 18 k-points that symmetry leaves distinct, and misses further points near the edges by about 4 meV.", "Each mass is that of one parabolic band with as many holes and the same conductivity or Seebeck coefficient.", "The values without an axis are for grains of all orientations side by side.", "While one sign of carrier conducts, the coefficient depends on how the relaxation time changes with energy, and not on its length. The second set of values has scattering in proportion to the density of states, which in doped crystals missed measurements by more, nearly always falling short, and sometimes had the wrong sign.", "Doping only moves the Fermi level in the static crystal's bands, which is crude at 10²¹ per cm³. Phonon drag and polarons are left out, and whether the crystal can be so doped or so heated isn't calculated.", "The remaining notes are on the crystal's structure and ground state.", "In a wide-gap oxide of Ti, V, Nb, Ta, Mo or W, the gap in r²SCAN is typically 0 to 15% below the measured edge of absorption, by our tests."], "caution": "Some of these results are doubtful; see the notes after them.", "values": {"net_doping_per_cm3": [1e+18, 1e+19, 1e+20, 1e+21], "seebeck_coefficient_microvolt_per_K": {"300 K": [795, 596, 397, 194], "600 K": [819, 621, 422, 220], "900 K": [839, 641, 442, 242]}, "seebeck_coefficient_with_scattering_by_density_of_states_microvolt_per_K": {"300 K": [805, 606, 408, 206], "600 K": [834, 636, 437, 236], "900 K": [856, 658, 460, 260]}, "seebeck_coefficient_by_axis_microvolt_per_K": {"a": {"300 K": [790, 591, 392, 191], "600 K": [826, 628, 429, 228], "900 K": [851, 653, 454, 255]}, "c": {"300 K": [800, 602, 402, 198], "600 K": [812, 614, 415, 211], "900 K": [826, 627, 428, 226]}}, "conductivity_over_relaxation_time_1e18_per_ohm_m_s": {"300 K": [0.0017, 0.017, 0.17, 1.6], "600 K": [0.0011, 0.011, 0.11, 1.1], "900 K": [0.00084, 0.0084, 0.084, 0.8]}, "conductivity_over_relaxation_time_by_axis_1e18_per_ohm_m_s": {"a": {"300 K": [0.0013, 0.013, 0.13, 1.2], "600 K": [0.00087, 0.0087, 0.087, 0.82], "900 K": [0.00068, 0.0068, 0.068, 0.65]}, "c": {"300 K": [0.0025, 0.025, 0.25, 2.4], "600 K": [0.0016, 0.016, 0.16, 1.5], "900 K": [0.0012, 0.012, 0.12, 1.1]}}, "fermi_level_below_the_valence_band_top_eV": {"300 K": [-0.2, -0.14, -0.08, -0.02], "600 K": [-0.43, -0.31, -0.19, -0.07], "900 K": [-0.67, -0.5, -0.32, -0.13]}, "conductivity_mass_in_electron_masses": {"300 K": [17, 17, 17, 18], "600 K": [25, 25, 25, 27], "900 K": [33, 33, 34, 35]}, "seebeck_mass_in_electron_masses": {"300 K": [10, 10, 10, 9.1], "600 K": [6.2, 6.2, 6.2, 5.7], "900 K": [4.9, 4.9, 4.8, 4.6]}, "highest_power_factor_over_relaxation_time_1e10_W_per_m_K2_s": {"300 K": 6.0, "600 K": 5.1, "900 K": 4.6}, "doping_at_that_power_factor_per_cm3": {"300 K": 1e+21, "600 K": 1e+21, "900 K": 1e+21}, "seebeck_coefficient_at_that_power_factor_microvolt_per_K": {"300 K": 198, "600 K": 220, "900 K": 242}, "gap_of_these_bands_eV": 4.64}, "structure": {"cell": {"a": 8.402, "c": 22.045}, "sites": [["Ca", "3a", 0, 0, 0], ["Ti", "6c", 0, 0, 0.1479], ["Ti", "6c", 0, 0, 0.3583], ["P", "18f", 0.0055, 0.2873, 0.7477], ["O", "18f", 0.0015, 0.812, 0.1929], ["O", "18f", -0.0089, 0.8171, 0.9135], ["O", "18f", 0.0666, 0.2134, 0.6949], ["O", "18f", 0.0672, 0.2165, 0.4047]], "relaxed_in": "r²SCAN", "starting_structure": "a calculated one from the Materials Project"}, "ground_state": {"method": "r²SCAN", "program": "dft", "energy_above_hull_meV_per_atom": 0, "magnetic_order": "none"}, "notes_on_the_results": {"notes": ["The holes are so heavy that they may hop rather than move in bands, which the calculation assumes.", "The bands are r²SCAN's, corrected by a fit to HSE06's own levels at 20 k-points. Near the edges the fit misses a point that is left out of it by about 3 meV, on average.", "The bands have a gap of 4.64 eV, against a gap of 3.34 eV in r²SCAN with spin–orbit coupling.", "Within 0.3 eV of their top, the valence bands have maxima at the zone-boundary point k = (0, 0.5, 1) (one valley), at Γ (one valley, 0.02 eV lower), at a point near k = (0.7, −0.42, 0.42) (2 valleys, 0.10 eV lower) and at the zone-boundary point k = (0.5, 0, 0.5) (one valley, 0.29 eV lower). Here k is in the reciprocal axes of the conventional cell. Valleys with a barrier of under 15 meV between them count as one.", "The highest power factor is sought among the dopings of 10¹⁷ to 10²¹ per cm³ that give the coefficient the carriers' own sign, and leave the Fermi level within 0.5 eV of the gap. At 600 and 900 K it is still rising at one of those limits."]}, "run_times": {"this_property": ["r²SCAN+SOC single point with band energies, 3 runs (35 atoms, 25 k-points): from 13 s (bands at 4 k-points) to 46 s (bands at 36 k-points) on 16 vCPUs (AMD EPYC), summing to 91 s.", "Gaussian-process model of a hybrid's correction to the bands, 2 runs: 1 s each on 4 vCPUs (AMD EPYC).", "HSE06+SOC single point with band energies, 2 runs (35 atoms, 2×2×2 k-mesh, bands at 8 k-points, light settings): 2.4 to 2.5 min each on 32 vCPUs (AMD EPYC).", "BoltzTraP2, band interpolation and Boltzmann transport (35 atoms, 28 bands, 18 irreducible k-points): 7 s on 4 vCPUs (AMD EPYC).", "BoltzTraP2, band interpolation and search for valleys (35 atoms, 28 bands, 18 irreducible k-points): 2 s on 4 vCPUs (AMD EPYC).", "Together these used 3.1 vCPU-hours."]}}